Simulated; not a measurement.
{"formula": "ThNbN3", "space_group": "Cmcm", "property": "Bader charges", "method": {"name": "r²SCAN, with Bader's analysis of the density", "program": "our DFT code", "known_error": "In our tests on over 100 crystals, our DFT code's and VASP's mean charges of an element differed by 0.01 e in the median, and by about 0.3 e at most, in perchlorates, where our DFT code's match a calculation with all the electrons."}, "notes": ["A Bader charge is not an oxidation state: in a salt it's usually smaller, and in an alloy it also counts how the atoms share the space.", "Our own script averages the atoms' charges, and gives any maximum of the density on a bond between two like atoms of a non-metal or metalloid to those atoms.", "The values leave out spin–orbit coupling.", "The remaining notes are on the crystal's structure and ground state.", "The gap in r²SCAN is typically 20 to 30% too narrow, by our tests."], "caution": "The crystal's structure or ground state is in some doubt; see the notes after the results.", "structure": {"cell": {"a": 3.666, "b": 13.453, "c": 6.075}, "sites": [["Th", "4c", 0, 0.1758, 0.25], ["Nb", "4c", 0, 0.4302, 0.25], ["N", "4c", 0, 0.9927, 0.25], ["N", "8f", 0, 0.3367, 0.0136]], "relaxed_in": "r²SCAN", "starting_structure": "a calculated one from the Open Quantum Materials Database"}, "values": {"mean_charges_e": {"Th": 2.56, "Nb": 2.29, "N": -1.62}, "mean_basin_volumes_Å3": {"Th": 18.0, "Nb": 12.1, "N": 14.9}}, "ground_state": {"method": "r²SCAN", "program": "our DFT code", "energy_above_hull_meV_per_atom": 48, "magnetic_order": "none"}, "notes_on_the_results": {"notes": ["The remaining notes are on the crystal's structure and ground state.", "The crystal lies 48 meV per atom above another structure of this formula, one built by analogy with a form of ThTaN₃, in space group Pmn2_1."]}, "run_times": {"this_property": ["Our DFT code, r²SCAN single point with Bader charges (10 atoms, 240 k-points): 27 s on 4 vCPUs (Intel Xeon)."]}}